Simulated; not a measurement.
{"formula": "Na3EuBr6", "space_group": "R3", "property": "orbital make-up of the electronic states", "method": {"name": "r²SCAN+rVV10, with Löwdin's projections of the states", "program": "our DFT code", "known_error": "In our tests on 61 crystals, our DFT code and VASP agreed within 0.05 eV on a centre and 1 point on a share nine times in ten, but another choice of orbitals often changes a share by 10 to 60% of itself, and typically moves a centre by 0.1 eV, or by 0.3 for an early metal's d and 0.7 for a metal's p."}, "notes": ["Our DFT code projects the states on free atoms' orbitals, made orthogonal by Löwdin's method, and our own script averages over energy, so counts and shares are approximate.", "A shell's centre is the mean energy of the middle 80% of its filled states, over all its element's atoms, and its marks are the means around their 10% and 90% points. Its count includes its share of the bonds, so a formally empty shell has one too.", "Energies are from the valence-band top, and states are counted down to −12 eV, or −17 for Eu 5d and Br 4p. A shell may have gaps between its marks, so its centre is a mean and needn't be a level. Weight in a distant band can pull a mark far out, and the centre too.", "The shares of the highest filled and the lowest empty state are means over any states that are degenerate with them. Those within 0.3 eV can differ, since a flatter band nearby can outweigh that state.", "The rest of the states lies in shells that aren't named, such as most elements' outer s, or in no orbital, as between the atoms. Most metals' empty p shells aren't projected on, so their neighbours' counts and shares take in part of that weight.", "The d shell of Eu is wide enough to take in part of the neighbours' states, so its weight in the filled states can be too high.", "These states are calculated without spin–orbit coupling, which would split Br 4p and Eu 4f.", "The remaining notes are on the crystal's structure and ground state.", "r²SCAN puts Eu's filled 4f levels too high, which narrows the gap of a compound of divalent Eu or closes it, and its volume can be 5% too small. It also binds trivalent Eu too weakly, by about 0.6 eV for each Eu atom beyond its usual error, in our test against measurement.", "Beside the open 4f shell of trivalent Ce, Eu or Yb, the gap in r²SCAN+rVV10 usually opens at the 4f levels, and was 4 to 8 times too narrow in our tests on five oxides.", "r²SCAN+rVV10 can choose the wrong magnetic order, or give one to a crystal that really has none."], "caution": "The crystal's structure or ground state is in some doubt; see the notes after the results.", "values": {"filled_shells": {"Eu 5d": {"electrons_per_atom": 1.7, "centre_eV": null, "lower_mark_eV": null, "upper_mark_eV": -1.0}, "Eu 4f": {"electrons_per_atom": 6.3, "centre_eV": -1.1, "lower_mark_eV": -1.6, "upper_mark_eV": -0.5}, "Br 4p": {"electrons_per_atom": 5.5, "centre_eV": -1.14, "lower_mark_eV": -2.1, "upper_mark_eV": -0.4}}, "shares_within_0.3_eV_of_the_valence_band_top_percent": {"Br 4p": 81, "Eu 4f": 17, "the rest": 1}, "shares_within_0.3_eV_of_the_conduction_band_bottom_percent": {"Eu 4f": 67, "Br 4p": 31, "the rest": 1}, "shares_of_the_highest_filled_state_percent": {"Br 4p": 85, "Eu 4f": 14, "the rest": 1}, "shares_of_the_lowest_empty_state_percent": {"Eu 4f": 77, "Br 4p": 22, "the rest": 1}, "other_spins_edge_below_the_valence_band_top_eV": 0.24, "other_spins_edge_above_the_conduction_band_bottom_eV": 4.31, "top_and_bottom_have_opposite_spins": false}, "structure": {"cell": {"a": 7.282, "c": 19.964}, "sites": [["Na", "3a", 0, 0, 0], ["Na", "3a", 0, 0, 0.1934], ["Na", "3a", 0, 0, 0.494], ["Eu", "3a", 0, 0, 0.687], ["Br", "9b", 0.002, 0.6947, 0.5959], ["Br", "9b", 0.0275, 0.3449, 0.7627]], "relaxed_in": "r²SCAN+rVV10", "starting_structure": "a guess, made by putting other elements into another crystal's structure, and relaxing or resizing it with learned potentials"}, "ground_state": {"method": "r²SCAN+rVV10", "program": "our DFT code", "energy_above_hull_meV_per_atom": 49, "magnetic_order": "ferromagnetic", "kind_of_order_is_decided_in_this_method": false}, "notes_on_the_results": {"notes": ["Part of Eu 5d lies far down, among the s bands, which pull its lower mark down to −13.3 eV, and can pull its centre too, which comes out at −3.51 eV, so neither is given as a value.", "The remaining notes are on the crystal's structure and ground state.", "Its Eu has a moment of about 6 μB, which marks it as trivalent, or nearly so. The real trivalent ion has no moment in its ground state, since its orbital moment, which is left out here, cancels its spin. r²SCAN+rVV10 also puts its one empty majority-spin 4f level at or just above the Fermi level, which closes any real gap or makes it far too narrow.", "The magnetic order is undecided, since the lowest states are too close to rank with confidence. The spins lie 7.2 Å or more apart and hardly couple, so they would be paramagnetic at all but the lowest temperatures.", "A distortion to a lower symmetry strains the crystal by up to 1.5% and shifts atoms by up to 0.05 Å, which is averaged out in the structure that is given."]}, "run_times": {"this_property": ["Our DFT code, r²SCAN+rVV10 single point with density of states (10 atoms, 5×5×5 k-mesh, 9×9×9 k-mesh for the density of states, spin-polarised): 4.3 min on 16 vCPUs (Intel Xeon)."]}}